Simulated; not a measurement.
{"material": "amorphous In₁₄Ga₈Te₇₃Se₅", "nominal_atomic_percent": {"Ga": 8.0, "In": 14.0, "Se": 5.0, "Te": 73.0}, "how_its_cells_were_made": "A learned potential (a NEP) cooled 6 melts of about 100 atoms (starting temperature 1200 K) at 0.7 K/ps, under 0.3 GPa, and another, PET-MAD, annealed them. VASP, in r²SCAN+rVV10 without spin, then relaxed each glass's atoms and volume at 0 K. The melts were cooled under a load, which was chosen to bring six trial glasses near their measured densities. So fast a quench leaves more disorder than a real glass has, and the composition may really crystallise or unmix.", "cell": "Number 1 of 6. One cell's values scatter about the glass's.", "atoms_in_the_cell": {"Ga": 8, "In": 14, "Se": 5, "Te": 73}, "structure": {"method": "A learned potential's quench, last relaxed in r²SCAN+rVV10 by our DFT code.", "cubic_cell_side_angstrom": 15.145, "positions_angstrom": {"Ga": [[8.46, 3.64, 5.86], [9.01, 6.21, 3.54], [5.38, 3.4, 13.18], [11.79, 6.27, 11.49], [10.85, 0.41, 5.13], [0.97, 10.75, 12.47], [0.71, 10.37, 5.66], [12.06, 4.13, 4.42]], "In": [[4.37, 9.99, 15.1], [8.87, 13.67, 2.08], [1.29, 14.96, 12.92], [3.54, 13.17, 5.63], [10.51, 0.5, 14.41], [2.42, 7.65, 3.52], [5.95, 6.19, 4.85], [12.61, 11.85, 3.37], [6.41, 0.32, 0.09], [9.36, 9.59, 10.91], [13.82, 0.88, 2.63], [13.3, 9.15, 9.26], [5.85, 7.3, 12.52], [5.47, 6.07, 1.27]], "Se": [[7.87, 4.08, 3.59], [3.88, 5.44, 3.34], [8.81, 1.01, 1.18], [11.51, 1.99, 3.38], [10.32, 13.36, 4.25]], "Te": [[11.4, 5.92, 2.58], [4.89, 14.26, 8.87], [10.17, 11.94, 0.25], [5.33, 4.97, 11.1], [13.34, 11.26, 0.34], [0.73, 2.86, 3.05], [2.27, 7.14, 10.82], [10.63, 1.67, 8.9], [15.14, 2.81, 7.27], [10.6, 12.21, 9.73], [0.84, 5.06, 0.83], [6.25, 1.62, 8.91], [2.35, 4.05, 7.82], [2.48, 0.96, 10.59], [13.48, 9.61, 4.96], [10.8, 4.53, 6.68], [5.23, 8.82, 6.3], [6.86, 12.42, 8.01], [2.05, 8.17, 6.24], [3.8, 7.3, 14.52], [8.04, 9.63, 6.27], [1.82, 11.83, 3.61], [9.29, 13.5, 13.08], [2.63, 13.77, 15.04], [5.09, 7.46, 8.7], [3.29, 11.65, 7.98], [10.35, 10.02, 2.68], [0.0, 0.66, 9.36], [8.56, 1.0, 6.36], [15.0, 12.91, 11.49], [13.15, 14.96, 0.06], [0.55, 12.05, 7.67], [3.5, 11.48, 12.86], [6.18, 13.0, 1.41], [4.79, 9.51, 10.77], [12.09, 8.89, 11.77], [14.42, 13.88, 4.36], [12.71, 5.83, 13.95], [11.04, 4.06, 0.09], [12.07, 12.94, 12.05], [1.39, 3.74, 11.92], [0.47, 6.27, 12.92], [10.42, 2.72, 12.75], [6.99, 11.36, 10.84], [0.97, 9.49, 10.05], [8.3, 8.23, 13.47], [8.42, 0.77, 10.57], [4.21, 2.39, 6.37], [5.95, 0.86, 12.54], [2.61, 0.26, 2.17], [15.1, 7.17, 2.3], [12.17, 11.12, 7.61], [14.66, 2.02, 13.51], [6.52, 4.74, 7.2], [3.0, 2.96, 14.27], [6.33, 12.94, 5.09], [13.44, 5.08, 9.8], [9.8, 7.38, 5.81], [3.94, 10.02, 2.84], [7.11, 10.55, 14.79], [13.48, 6.86, 7.72], [12.87, 1.8, 11.26], [8.86, 7.53, 9.02], [12.09, 8.81, 0.94], [6.97, 4.13, 15.12], [6.64, 0.47, 4.36], [9.36, 5.52, 10.82], [0.32, 9.48, 14.64], [14.62, 4.65, 4.84], [2.25, 0.48, 5.76], [7.13, 7.87, 2.71], [12.37, 0.15, 7.23], [4.69, 2.1, 1.53]]}}, "density": {"method": "The volume that VASP's r²SCAN+rVV10 gave after the learned potential's quench.", "known_error": "It was about 4% under the measured density in 32 chalcogenide glasses and films.", "g_per_cm3": 5.68}, "thermal_conductivity": {"method": "Calculated by the harmonic theory of Allen and Feldman, in r²SCAN+rVV10 without spin, by our plane-wave PAW DFT code. That relaxed the cell's atoms again at its volume, to 0.003 eV/Å, and found its force constants by perturbation theory, at 420 eV and Γ. They were interpolated to 4×4×4 wavevectors. The long-ranged forces of the Born charges are left out in this cell, where the filled and empty levels at that k-point, which may be a defect's, lie within 0.5 eV, and the levels there are smeared by 0.05 eV. A mode's diffusivity sums its couplings to the others by the heat flux, and we gave that sum's delta function a Gaussian's standard deviation of 0.28 meV, which is four spacings of the lower half of the modes. The modes have Bose–Einstein statistics, and the structure is frozen at every temperature. Anharmonicity, the long free paths of sound waves, any electrons' heat and a film's interfaces are left out.", "known_error": "It usually reads low, and it failed its check on changes. For about 35 chalcogenide glasses and films at room temperature, it gave a median of about 0.75 of the measured value, and 0.6 to 1.15 for eight in ten. Most bulk selenides read about 0.7, as did Ge₂Sb₂Te₅, the best-measured film, while one laboratory's films and two Te-rich glasses mostly read high. It followed the changes among bulk Ge–Ga–Se glasses, but among like tellurides it did worse than assuming none. Other temperatures are unchecked, and many such glasses soften or crystallise below 600 K.", "at_300_k_w_per_m_k": 0.131, "along_x_y_and_z_at_300_k_w_per_m_k": [0.129, 0.127, 0.136], "by_temperature_w_per_m_k": {"100 K": 0.124, "150 K": 0.128, "200 K": 0.13, "250 K": 0.13, "300 K": 0.131, "400 K": 0.131, "500 K": 0.131, "600 K": 0.131}}, "run_times": ["r²SCAN+rVV10 relaxation, perturbation theory and Allen–Feldman sums in our DFT code (100 atoms): 4,807 s on 16 vCPUs (AMD EPYC)."]}